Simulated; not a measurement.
{"material": "amorphous Al₀.₉Mg₀.₁O₁.₄₅ on SiGe", "family": "amorphous insulators on silicon, germanium and other cubic channels", "design": {"channel": "SiGe", "host": "Al", "guest": "Mg", "share": 0.1, "nitrogen": 0}, "what": "one periodic stack of amorphous Al₀.₉Mg₀.₁O₁.₄₅ and SiGe(001), with two interfaces", "formula": "Al54Mg6Ge44O103Si44", "method": "A stack is periodic, with two abrupt interfaces on SiGe(001), and has no native oxide, interlayer, hydrogen or fixed charge. The insulator has just enough extra anions to take the electrons of the faces' cut bonds. The channel is an unstrained, ordered cell of eight atoms, and not a random alloy. The insulator was melted and quenched between the faces by the learned potential PET-MAD, with every mass set to 25 u, under restraints that keep the channel whole, its back bonds free of anions, the anions apart and the film unpolarised. Then r²SCAN relaxed it for up to about eight steps at one k-point, with the channel's inner planes held, and lined up the two sides by the potentials at their atoms. The insulator's edges are medians over 6 cells of the glass alone, which PET-MAD quenched and r²SCAN relaxed. They are from PBE0 with 1/ε∞ of exact exchange, in one snapshot of PET-MAD's zero-point and 300 K vibrations. The channel's edges are HSE06's at r²SCAN's lattice, with the valence edge raised as spin–orbit coupling raises r²SCAN's. The code is our DFT code, but for the channel's lattice and spin–orbit shift and the glass's ε∞, which are VASP's.", "check_against_measurements": {"summary": "This method failed its check, against internal photoemission from one group on 12 channels and photoemission from seven groups on silicon. Between channels, a change in the insulator's conduction edge over the channel's valence edge was 0.68 eV off (root mean square), where 0.5 was allowed and predicting no change gives 0.70. A change of insulator was 0.69 eV off for electrons, against 0.64, and 0.87 for holes, against 0.92. Without silica, both were about twice as far off as predicting no change. Against internal photoemission, the conduction edges of insulators other than silica lay 0.5 eV too low on silicon, on average, and 0.5 eV too high on germanium. Barriers for holes were 0.7 eV too high on average, and Al₂O₃'s and HfO₂'s on silicon 0.9 to 2.3 eV too high. Nine of the alloy channels weren't compared, SiGe among them. The channel's gap, which the barrier for electrons subtracts, is unchecked, as are the density, the permittivity and the bonds.", "properties": {}}, "caveats": ["The potential feels no long-range field, and it sets where the ions near the interface end up, and so the interface's dipole. Melting eight pairs again in r²SCAN moved their mean barriers by up to 0.7 eV, and the standard errors leave that out.", "A stack has a gap if r²SCAN gives it over 0.3 eV at its one k-point. The others are averaged in, and the mean is unsound if they are the majority.", "By our own rule, a cell is partly crystallised if its cations' strongest Bragg peak is over half a perfect crystal's. Glassy ones have 0.15 to 0.4 of it, and some lie between.", "The hybrid's gaps of these glasses can miss those of real films by about 2 eV either way. Silica's is 9.9 eV against a measured 8.9 (Afanas'ev and Stesmans, 2000)."], "this_stack": {"electron_barrier_ev": 2.095, "hole_barrier_ev": 4.107, "r2scan_gap_at_one_k_point_ev": 0.869}, "mean_of_all_stacks": {"electron_barrier_ev": 1.833, "hole_barrier_ev": 4.37, "percent_with_a_gap": 100.0}, "partly_crystallised": false, "strongest_bragg_peak_of_the_cations": 0.195, "mean_atom_of_the_channel_faces": {"bonds_to_insulator_anions": 2.188, "bonds_to_insulator_cations": 0.0, "bonds_along_the_face": 0.0, "share_with_under_four_bonds": 0.0}, "largest_force_left_ev_angstrom": 0.047, "quench_ps": 13.8, "structure_from_learned_potential": {"lattice_angstrom": [[11.106, 0.0, 0.0], [0.0, 11.106, 0.0], [0.0, 0.0, 30.638]], "sites_fractional": [["Si", 0.0397, 0.0281, 0.4515], ["Ge", 0.2429, 0.2371, 0.443], ["Si", 0.0043, 0.4928, 0.4481], ["Ge", 0.2827, 0.7718, 0.4574], ["Si", 0.4783, 0.9854, 0.4756], ["Ge", 0.7755, 0.2758, 0.4558], ["Si", 0.5249, 0.5361, 0.4516], ["Ge", 0.7336, 0.7555, 0.4503], ["Si", 0.1194, 0.374, 0.4022], ["Ge", 0.403, 0.1139, 0.4097], ["Si", 0.1394, 0.8844, 0.4092], ["Ge", 0.3816, 0.6304, 0.407], ["Si", 0.6295, 0.3872, 0.4104], ["Ge", 0.8927, 0.1334, 0.4089], ["Si", 0.6088, 0.8947, 0.4094], ["Ge", 0.8848, 0.6343, 0.4088], ["Si", 0.003, 0.2506, 0.3591], ["Ge", 0.2586, 0.0076, 0.3624], ["Si", 0.0116, 0.7569, 0.3643], ["Ge", 0.2501, 0.5045, 0.3626], ["Si", 0.511, 0.2545, 0.3644], ["Ge", 0.7494, 0.0055, 0.3653], ["Si", 0.5081, 0.7565, 0.3625], ["Ge", 0.7528, 0.508, 0.3631], ["Si", 0.1223, 0.125, 0.3172], ["Ge", 0.3778, 0.375, 0.3172], ["Si", 0.1223, 0.625, 0.3172], ["Ge", 0.3778, 0.875, 0.3172], ["Si", 0.6223, 0.125, 0.3172], ["Ge", 0.8778, 0.375, 0.3172], ["Si", 0.6223, 0.625, 0.3172], ["Ge", 0.8778, 0.875, 0.3172], ["Si", 0.0027, 0.0, 0.2719], ["Ge", 0.2472, 0.25, 0.2719], ["Si", 0.0027, 0.5, 0.2719], ["Ge", 0.2472, 0.75, 0.2719], ["Si", 0.5027, 0.0, 0.2719], ["Ge", 0.7472, 0.25, 0.2719], ["Si", 0.5027, 0.5, 0.2719], ["Ge", 0.7472, 0.75, 0.2719], ["Si", 0.1223, 0.375, 0.2266], ["Ge", 0.3778, 0.125, 0.2266], ["Si", 0.1223, 0.875, 0.2266], ["Ge", 0.3778, 0.625, 0.2266], ["Si", 0.6223, 0.375, 0.2266], ["Ge", 0.8778, 0.125, 0.2266], ["Si", 0.6223, 0.875, 0.2266], ["Ge", 0.8778, 0.625, 0.2266], ["Si", 0.0027, 0.25, 0.1812], ["Ge", 0.2472, 0.0, 0.1812], ["Si", 0.0027, 0.75, 0.1812], ["Ge", 0.2472, 0.5, 0.1812], ["Si", 0.5027, 0.25, 0.1812], ["Ge", 0.7472, 0.0, 0.1812], ["Si", 0.5027, 0.75, 0.1812], ["Ge", 0.7472, 0.5, 0.1812], ["Si", 0.1223, 0.125, 0.1359], ["Ge", 0.3778, 0.375, 0.1359], ["Si", 0.1223, 0.625, 0.1359], ["Ge", 0.3778, 0.875, 0.1359], ["Si", 0.6223, 0.125, 0.1359], ["Ge", 0.8778, 0.375, 0.1359], ["Si", 0.6223, 0.625, 0.1359], ["Ge", 0.8778, 0.875, 0.1359], ["Si", 0.0055, 0.9973, 0.0871], ["Ge", 0.2436, 0.2506, 0.0902], ["Si", 0.9858, 0.5159, 0.0916], ["Ge", 0.2472, 0.7483, 0.0887], ["Si", 0.5101, 0.9963, 0.0937], ["Ge", 0.7487, 0.2513, 0.0866], ["Si", 0.5056, 0.4985, 0.09], ["Ge", 0.7434, 0.7582, 0.0904], ["Si", 0.0977, 0.3778, 0.0521], ["Ge", 0.3912, 0.1213, 0.0502], ["Si", 0.1237, 0.8659, 0.039], ["Ge", 0.3845, 0.6229, 0.0446], ["Si", 0.6165, 0.3812, 0.04], ["Ge", 0.8831, 0.1227, 0.0403], ["Si", 0.6028, 0.8655, 0.0447], ["Ge", 0.887, 0.6608, 0.0413], ["Si", 0.0091, 0.2566, 0.9981], ["Ge", 0.3021, 0.9623, 0.0047], ["Si", 0.0696, 0.7373, 0.977], ["Ge", 0.2291, 0.5, 0.011], ["Si", 0.5129, 0.2256, 0.999], ["Ge", 0.7223, 0.0089, 0.0006], ["Si", 0.4598, 0.7117, 0.9781], ["Ge", 0.7128, 0.5613, 0.0041], ["O", 0.59, 0.1242, 0.5803], ["O", 0.222, 0.1254, 0.7314], ["O", 0.7179, 0.2311, 0.5058], ["O", 0.5145, 0.4759, 0.6894], ["O", 0.7745, 0.5101, 0.9531], ["Al", 0.0216, 0.5738, 0.6689], ["O", 0.9623, 0.155, 0.8822], ["O", 0.7526, 0.7094, 0.8977], ["O", 0.1621, 0.8574, 0.7113], ["O", 0.136, 0.2046, 0.9803], ["Mg", 0.6223, 0.6065, 0.7163], ["O", 0.1227, 0.348, 0.7258], ["O", 0.7263, 0.5338, 0.5312], ["Al", 0.5291, 0.5541, 0.6382], ["Al", 0.2034, 0.0851, 0.6127], ["O", 0.6696, 0.2576, 0.7737], ["O", 0.1311, 0.9748, 0.7865], ["O", 0.4192, 0.8474, 0.4825], ["O", 0.5762, 0.8451, 0.9038], ["Al", 0.4104, 0.2309, 0.8809], ["O", 0.2513, 0.2159, 0.8953], ["Al", 0.4686, 0.3308, 0.6846], ["O", 0.8941, 0.4054, 0.7964], ["O", 0.7474, 0.9854, 0.9419], ["Al", 0.4959, 0.2973, 0.7856], ["Al", 0.2533, 0.9598, 0.7489], ["O", 0.622, 0.1376, 0.9792], ["O", 0.6209, 0.642, 0.463], ["O", 0.7132, 0.03, 0.865], ["Al", 0.1087, 0.6777, 0.792], ["Al", 0.7283, 0.4057, 0.7835], ["Al", 0.2108, 0.2566, 0.763], ["O", 0.5471, 0.952, 0.6524], ["Al", 0.6433, 0.7133, 0.8049], ["Mg", 0.4076, 0.7555, 0.5454], ["O", 0.8464, 0.4454, 0.8831], ["Al", 0.9855, 0.4674, 0.8409], ["O", 0.1924, 0.5778, 0.8949], ["O", 0.4623, 0.4968, 0.4988], ["O", 0.6095, 0.0003, 0.4965], ["O", 0.3124, 0.1927, 0.5784], ["Al", 0.9563, 0.0122, 0.8561], ["O", 0.3866, 0.7839, 0.6827], ["Al", 0.3445, 0.4082, 0.5281], ["Mg", 0.0072, 0.0793, 0.76], ["Al", 0.7094, 0.6898, 0.549], ["Al", 0.2626, 0.1291, 0.5265], ["O", 0.2404, 0.6484, 0.7563], ["Al", 0.0406, 0.8937, 0.6736], ["O", 0.1667, 0.6359, 0.9895], ["O", 0.1429, 0.7648, 0.8394], ["O", 0.1781, 0.0239, 0.557], ["Al", 0.6381, 0.1437, 0.7363], ["O", 0.3188, 0.2874, 0.6778], ["Al", 0.8716, 0.7422, 0.8307], ["O", 0.5503, 0.7258, 0.759], ["O", 0.2324, 0.4946, 0.5542], ["O", 0.3849, 0.5559, 0.617], ["O", 0.4194, 0.2529, 0.9594], ["O", 0.7764, 0.7872, 0.5088], ["O", 0.4137, 0.8565, 0.9679], ["O", 0.9316, 0.3125, 0.9593], ["O", 0.4039, 0.4019, 0.8841], ["Al", 0.1983, 0.9498, 0.9143], ["O", 0.5007, 0.094, 0.9038], ["O", 0.9532, 0.9589, 0.4837], ["O", 0.3989, 0.9955, 0.7252], ["Al", 0.5776, 0.4913, 0.5523], ["O", 0.7453, 0.4907, 0.7365], ["Al", 0.862, 0.5988, 0.9126], ["Al", 0.968, 0.711, 0.5895], ["Al", 0.2286, 0.5619, 0.6147], ["O", 0.4736, 0.3629, 0.5591], ["O", 0.491, 0.2214, 0.7279], ["Al", 0.8705, 0.1575, 0.6846], ["Al", 0.8845, 0.9076, 0.5306], ["O", 0.9026, 0.8678, 0.8717], ["O", 0.3315, 0.3612, 0.771], ["O", 0.0056, 0.8408, 0.559], ["Al", 0.6632, 0.1117, 0.9132], ["O", 0.8755, 0.3753, 0.5733], ["Al", 0.9103, 0.2948, 0.9033], ["Al", 0.9698, 0.3767, 0.7444], ["O", 0.9533, 0.018, 0.693], ["O", 0.1794, 0.6235, 0.6689], ["O", 0.9725, 0.7425, 0.6515], ["Al", 0.7921, 0.412, 0.6219], ["Al", 0.136, 0.6096, 0.5306], ["Al", 0.6855, 0.094, 0.5341], ["O", 0.9738, 0.5933, 0.5463], ["Mg", 0.528, 0.8787, 0.7212], ["O", 0.5188, 0.231, 0.6433], ["O", 0.8028, 0.7257, 0.5939], ["O", 0.1073, 0.4418, 0.6366], ["O", 0.6444, 0.0049, 0.7618], ["Al", 0.7875, 0.6869, 0.653], ["O", 0.3907, 0.07, 0.5037], ["Al", 0.1128, 0.215, 0.8631], ["Al", 0.7398, 0.8794, 0.8928], ["O", 0.1319, 0.8153, 0.9333], ["Al", 0.8542, 0.6167, 0.7489], ["O", 0.3658, 0.56, 0.8211], ["O", 0.9609, 0.7193, 0.7804], ["Al", 0.3174, 0.513, 0.9152], ["Al", 0.5902, 0.6769, 0.9043], ["Al", 0.2632, 0.5002, 0.7862], ["Al", 0.2602, 0.2561, 0.9521], ["Al", 0.7092, 0.4155, 0.912], ["Mg", 0.4014, 0.7191, 0.799], ["Al", 0.0964, 0.6946, 0.8904], ["O", 0.6058, 0.6731, 0.9715], ["O", 0.7888, 0.7122, 0.7102], ["O", 0.3326, 0.8506, 0.5911], ["O", 0.8596, 0.282, 0.6476], ["O", 0.114, 0.2024, 0.6362], ["Al", 0.6078, 0.0912, 0.6387], ["Al", 0.2143, 0.9091, 0.8302], ["Al", 0.1675, 0.3204, 0.6705], ["O", 0.1175, 0.0045, 0.869], ["Al", 0.2522, 0.7253, 0.7032], ["O", 0.9607, 0.6264, 0.8624], ["Al", 0.3958, 0.8998, 0.6421], ["O", 0.447, 0.2085, 0.8272], ["Mg", 0.9993, 0.3056, 0.608], ["O", 0.9049, 0.4116, 0.4786], ["O", 0.9188, 0.229, 0.7326], ["O", 0.5406, 0.6734, 0.8458], ["Al", 0.7355, 0.9942, 0.8085], ["O", 0.6277, 0.6655, 0.6547], ["O", 0.1213, 0.2211, 0.8065], ["O", 0.6007, 0.5118, 0.8943], ["O", 0.1456, 0.1204, 0.473], ["O", 0.1224, 0.9413, 0.6281], ["O", 0.64, 0.4578, 0.6079], ["O", 0.7295, 0.2599, 0.9088], ["O", 0.5763, 0.4318, 0.8062], ["O", 0.7315, 0.8365, 0.8208], ["O", 0.1073, 0.5565, 0.4766], ["O", 0.9765, 0.5297, 0.7224], ["O", 0.8034, 0.0162, 0.5565], ["Al", 0.4952, 0.5052, 0.8486], ["O", 0.3274, 0.0485, 0.6471], ["O", 0.1415, 0.6852, 0.5874], ["O", 0.8884, 0.0331, 0.8042], ["Al", 0.1658, 0.8662, 0.5785], ["O", 0.3204, 0.9112, 0.8796], ["O", 0.3257, 0.8696, 0.791], ["Al", 0.4651, 0.2264, 0.588], ["O", 0.8712, 0.5418, 0.6429], ["O", 0.2737, 0.0333, 0.9532], ["Al", 0.3535, 0.1255, 0.6975], ["O", 0.2628, 0.4211, 0.9599], ["O", 0.2417, 0.7285, 0.5128], ["O", 0.2767, 0.2873, 0.4992], ["O", 0.5548, 0.6584, 0.5585], ["Al", 0.8731, 0.4767, 0.5315], ["O", 0.9783, 0.6716, 0.9416], ["O", 0.0462, 0.357, 0.8761], ["O", 0.7721, 0.6224, 0.8036], ["O", 0.7089, 0.124, 0.6839], ["O", 0.1108, 0.5162, 0.8049], ["Al", 0.4501, 0.9395, 0.9115], ["O", 0.42, 0.638, 0.9322]]}, "structure_after_r2scan": {"lattice_angstrom": [[11.106, 0.0, 0.0], [0.0, 11.106, 0.0], [0.0, 0.0, 30.638]], "sites_fractional": [["Si", 0.032, 0.0211, 0.451], ["Ge", 0.231, 0.2341, 0.4447], ["Si", 0.9968, 0.4857, 0.4485], ["Ge", 0.2763, 0.768, 0.4571], ["Si", 0.4727, 0.982, 0.4726], ["Ge", 0.7699, 0.2714, 0.4557], ["Si", 0.5186, 0.5301, 0.4517], ["Ge", 0.7272, 0.7471, 0.4506], ["Si", 0.1121, 0.3692, 0.4023], ["Ge", 0.3943, 0.1175, 0.4119], ["Si", 0.1364, 0.8812, 0.4089], ["Ge", 0.3752, 0.626, 0.4072], ["Si", 0.6256, 0.3822, 0.4107], ["Ge", 0.8858, 0.1293, 0.4091], ["Si", 0.6045, 0.8876, 0.4107], ["Ge", 0.8817, 0.6323, 0.4102], ["Si", 0.9974, 0.2457, 0.3589], ["Ge", 0.2569, 0.0063, 0.3626], ["Si", 0.0085, 0.754, 0.3642], ["Ge", 0.2458, 0.4996, 0.3624], ["Si", 0.506, 0.2513, 0.3642], ["Ge", 0.7441, 0.9995, 0.3651], ["Si", 0.5048, 0.7522, 0.3624], ["Ge", 0.7509, 0.5051, 0.3636], ["Si", 0.1223, 0.125, 0.3172], ["Ge", 0.3778, 0.375, 0.3172], ["Si", 0.1223, 0.625, 0.3172], ["Ge", 0.3778, 0.875, 0.3172], ["Si", 0.6223, 0.125, 0.3172], ["Ge", 0.8778, 0.375, 0.3172], ["Si", 0.6223, 0.625, 0.3172], ["Ge", 0.8778, 0.875, 0.3172], ["Si", 0.0027, 0.0, 0.2719], ["Ge", 0.2472, 0.25, 0.2719], ["Si", 0.0027, 0.5, 0.2719], ["Ge", 0.2472, 0.75, 0.2719], ["Si", 0.5027, 0.0, 0.2719], ["Ge", 0.7472, 0.25, 0.2719], ["Si", 0.5027, 0.5, 0.2719], ["Ge", 0.7472, 0.75, 0.2719], ["Si", 0.1223, 0.375, 0.2266], ["Ge", 0.3778, 0.125, 0.2266], ["Si", 0.1223, 0.875, 0.2266], ["Ge", 0.3778, 0.625, 0.2266], ["Si", 0.6223, 0.375, 0.2266], ["Ge", 0.8778, 0.125, 0.2266], ["Si", 0.6223, 0.875, 0.2266], ["Ge", 0.8778, 0.625, 0.2266], ["Si", 0.0027, 0.25, 0.1812], ["Ge", 0.2472, 0.0, 0.1812], ["Si", 0.0027, 0.75, 0.1812], ["Ge", 0.2472, 0.5, 0.1812], ["Si", 0.5027, 0.25, 0.1812], ["Ge", 0.7472, 0.0, 0.1812], ["Si", 0.5027, 0.75, 0.1812], ["Ge", 0.7472, 0.5, 0.1812], ["Si", 0.1223, 0.125, 0.1359], ["Ge", 0.3778, 0.375, 0.1359], ["Si", 0.1223, 0.625, 0.1359], ["Ge", 0.3778, 0.875, 0.1359], ["Si", 0.6223, 0.125, 0.1359], ["Ge", 0.8778, 0.375, 0.1359], ["Si", 0.6223, 0.625, 0.1359], ["Ge", 0.8778, 0.875, 0.1359], ["Si", 0.0039, 0.9964, 0.0875], ["Ge", 0.242, 0.2505, 0.0908], ["Si", 0.986, 0.5144, 0.0917], ["Ge", 0.2466, 0.7464, 0.0892], ["Si", 0.5094, 0.9962, 0.0935], ["Ge", 0.7479, 0.2496, 0.0867], ["Si", 0.5043, 0.4973, 0.0905], ["Ge", 0.7433, 0.7585, 0.0901], ["Si", 0.0927, 0.3721, 0.0523], ["Ge", 0.3857, 0.1195, 0.0505], ["Si", 0.1215, 0.8622, 0.0394], ["Ge", 0.3789, 0.6171, 0.0451], ["Si", 0.6115, 0.3758, 0.0402], ["Ge", 0.8773, 0.1163, 0.0402], ["Si", 0.5962, 0.8591, 0.0447], ["Ge", 0.883, 0.6555, 0.0403], ["Si", 0.0042, 0.2489, 0.9993], ["Ge", 0.2975, 0.9581, 0.0054], ["Si", 0.0586, 0.7269, 0.9793], ["Ge", 0.2231, 0.493, 0.0123], ["Si", 0.5069, 0.2191, 0.999], ["Ge", 0.7146, 0.0018, 0.0014], ["Si", 0.4563, 0.705, 0.9802], ["Ge", 0.7089, 0.5535, 0.0047], ["O", 0.5854, 0.1169, 0.5808], ["O", 0.2098, 0.1119, 0.7323], ["O", 0.7153, 0.2248, 0.5061], ["O", 0.5081, 0.4619, 0.6908], ["O", 0.768, 0.4998, 0.9538], ["Al", 0.0131, 0.5604, 0.6692], ["O", 0.955, 0.1422, 0.8828], ["O", 0.7458, 0.6983, 0.8985], ["O", 0.1517, 0.8451, 0.7118], ["O", 0.1316, 0.195, 0.9825], ["Mg", 0.6157, 0.5949, 0.7173], ["O", 0.1117, 0.3342, 0.7261], ["O", 0.7179, 0.5251, 0.532], ["Al", 0.5219, 0.5408, 0.6397], ["Al", 0.1962, 0.0728, 0.6128], ["O", 0.6615, 0.2446, 0.775], ["O", 0.1203, 0.9614, 0.7878], ["O", 0.4112, 0.842, 0.4816], ["O", 0.5687, 0.8328, 0.9048], ["Al", 0.4037, 0.2218, 0.8831], ["O", 0.2437, 0.207, 0.8963], ["Al", 0.4584, 0.3179, 0.6856], ["O", 0.8861, 0.3938, 0.7972], ["O", 0.7395, 0.9754, 0.9426], ["Al", 0.4883, 0.2852, 0.7868], ["Al", 0.2424, 0.9471, 0.7499], ["O", 0.616, 0.1306, 0.9802], ["O", 0.6138, 0.6356, 0.4643], ["O", 0.7035, 0.0181, 0.8654], ["Al", 0.1005, 0.6659, 0.7931], ["Al", 0.7204, 0.3921, 0.7844], ["Al", 0.2006, 0.2444, 0.7634], ["O", 0.5376, 0.9421, 0.6527], ["Al", 0.6354, 0.7019, 0.8059], ["Mg", 0.4015, 0.7529, 0.5437], ["O", 0.8393, 0.4332, 0.884], ["Al", 0.9779, 0.4551, 0.8416], ["O", 0.1872, 0.5692, 0.8969], ["O", 0.4556, 0.4878, 0.4987], ["O", 0.6016, 0.9973, 0.4965], ["O", 0.3064, 0.1798, 0.5793], ["Al", 0.951, 0.0002, 0.8558], ["O", 0.3773, 0.7734, 0.6838], ["Al", 0.3376, 0.4013, 0.5286], ["Mg", 0.9976, 0.0673, 0.76], ["Al", 0.7005, 0.6813, 0.5493], ["Al", 0.2564, 0.1187, 0.5269], ["O", 0.2302, 0.6357, 0.7567], ["Al", 0.0315, 0.8824, 0.6735], ["O", 0.1608, 0.6291, 0.991], ["O", 0.1339, 0.7524, 0.8408], ["O", 0.1711, 0.0129, 0.5572], ["Al", 0.6297, 0.1322, 0.737], ["O", 0.3083, 0.2744, 0.6799], ["Al", 0.8636, 0.7304, 0.8316], ["O", 0.542, 0.7144, 0.7601], ["O", 0.2265, 0.4875, 0.5554], ["O", 0.3772, 0.5408, 0.6195], ["O", 0.4148, 0.2438, 0.9584], ["O", 0.7693, 0.7785, 0.5093], ["O", 0.4068, 0.8486, 0.9691], ["O", 0.9266, 0.3009, 0.9597], ["O", 0.3964, 0.3935, 0.8855], ["Al", 0.191, 0.9377, 0.9156], ["O", 0.4933, 0.0813, 0.9052], ["O", 0.9489, 0.9494, 0.4838], ["O", 0.3888, 0.9844, 0.7271], ["Al", 0.5695, 0.4833, 0.5529], ["O", 0.7376, 0.4783, 0.7379], ["Al", 0.8551, 0.5869, 0.9131], ["Al", 0.9593, 0.7019, 0.5898], ["Al", 0.2219, 0.5532, 0.615], ["O", 0.4661, 0.3541, 0.5594], ["O", 0.4822, 0.2091, 0.7292], ["Al", 0.8613, 0.1463, 0.6848], ["Al", 0.8778, 0.8988, 0.5303], ["O", 0.8952, 0.8569, 0.8721], ["O", 0.3217, 0.3482, 0.7722], ["O", 0.9971, 0.8311, 0.5592], ["Al", 0.6556, 0.0999, 0.9134], ["O", 0.8682, 0.3664, 0.5734], ["Al", 0.903, 0.2823, 0.9038], ["Al", 0.9595, 0.3648, 0.7447], ["O", 0.9447, 0.0074, 0.6929], ["O", 0.1702, 0.6127, 0.6691], ["O", 0.9634, 0.7319, 0.6517], ["Al", 0.7849, 0.4006, 0.622], ["Al", 0.129, 0.6013, 0.5312], ["Al", 0.6796, 0.0872, 0.5339], ["O", 0.9659, 0.5848, 0.5465], ["Mg", 0.518, 0.8675, 0.7221], ["O", 0.5075, 0.2189, 0.644], ["O", 0.7938, 0.715, 0.5946], ["O", 0.0972, 0.43, 0.6374], ["O", 0.6358, 0.9933, 0.7624], ["Al", 0.7798, 0.6751, 0.6537], ["O", 0.3827, 0.0599, 0.5037], ["Al", 0.1057, 0.2033, 0.8639], ["Al", 0.7315, 0.8683, 0.893], ["O", 0.1196, 0.8065, 0.9351], ["Al", 0.8462, 0.605, 0.7497], ["O", 0.3587, 0.5477, 0.8213], ["O", 0.953, 0.7074, 0.7814], ["Al", 0.3118, 0.504, 0.9169], ["Al", 0.5831, 0.6653, 0.9055], ["Al", 0.2549, 0.4883, 0.7869], ["Al", 0.2535, 0.2466, 0.9531], ["Al", 0.7023, 0.4039, 0.9129], ["Mg", 0.3941, 0.7076, 0.8006], ["Al", 0.088, 0.6831, 0.8922], ["O", 0.6018, 0.6637, 0.9728], ["O", 0.7806, 0.7, 0.711], ["O", 0.3241, 0.839, 0.5916], ["O", 0.8518, 0.2695, 0.6473], ["O", 0.1068, 0.1908, 0.6359], ["Al", 0.5987, 0.0813, 0.6391], ["Al", 0.2052, 0.8964, 0.8314], ["Al", 0.1579, 0.3086, 0.6707], ["O", 0.1112, 0.9929, 0.8701], ["Al", 0.2426, 0.7137, 0.7037], ["O", 0.9532, 0.6138, 0.8632], ["Al", 0.3872, 0.8877, 0.6427], ["O", 0.4424, 0.1997, 0.8297], ["Mg", 0.9919, 0.2924, 0.607], ["O", 0.8952, 0.4049, 0.4785], ["O", 0.907, 0.2178, 0.7331], ["O", 0.5332, 0.6615, 0.847], ["Al", 0.7267, 0.983, 0.8091], ["O", 0.6198, 0.653, 0.6558], ["O", 0.1126, 0.2085, 0.8073], ["O", 0.5934, 0.5003, 0.8955], ["O", 0.1364, 0.1141, 0.4734], ["O", 0.1138, 0.9299, 0.6283], ["O", 0.6323, 0.4469, 0.6085], ["O", 0.7223, 0.248, 0.9095], ["O", 0.5686, 0.4202, 0.807], ["O", 0.7225, 0.8254, 0.8222], ["O", 0.1012, 0.5413, 0.4784], ["O", 0.9679, 0.5178, 0.7231], ["O", 0.7975, 0.0084, 0.5561], ["Al", 0.4876, 0.4937, 0.8494], ["O", 0.3166, 0.0349, 0.6486], ["O", 0.1341, 0.6763, 0.5877], ["O", 0.8795, 0.022, 0.8047], ["Al", 0.1571, 0.8556, 0.5785], ["O", 0.3126, 0.8969, 0.8809], ["O", 0.3156, 0.8564, 0.7921], ["Al", 0.4582, 0.217, 0.588], ["O", 0.8624, 0.5299, 0.6438], ["O", 0.2664, 0.0248, 0.9536], ["Al", 0.342, 0.1122, 0.6986], ["O", 0.2579, 0.4117, 0.9615], ["O", 0.2332, 0.7215, 0.5122], ["O", 0.2665, 0.2798, 0.5011], ["O", 0.5455, 0.6501, 0.5587], ["Al", 0.8647, 0.4686, 0.5319], ["O", 0.9728, 0.6568, 0.9423], ["O", 0.0386, 0.3448, 0.8767], ["O", 0.7646, 0.6121, 0.8045], ["O", 0.6996, 0.1135, 0.6844], ["O", 0.1033, 0.5048, 0.8061], ["Al", 0.4429, 0.9275, 0.9121], ["O", 0.4153, 0.6295, 0.9343]]}, "definitions": "The barrier for holes is the channel's valence edge less the insulator's, and that for electrons is the insulator's conduction edge less the channel's. By our own rule, the glass's valence edge passes over one filled level for every 20 anions, which in oxides usually puts it 0.2 to 0.7 eV under the highest, and with nitrogen can put it further. Its conduction edge passes over up to as many empty levels that are spread over fewer than ten atoms.", "run_times": ["r²SCAN and HSE06 on the channel's crystal in our DFT code (8 atoms): 40 s on 16 vCPUs (AMD EPYC).", "melt, quench and vibrations of the glass with PET-MAD, 6 runs (125 atoms): 3,907 to 4,171 s each on 4 vCPUs (AMD EPYC).", "r²SCAN relaxation of the glass in our DFT code, 6 runs (125 atoms): 93 to 195 s each on 16 vCPUs (AMD EPYC).", "levels of the glass in our DFT code, once with HSE06 and twice with dielectric-dependent PBE0, 6 runs (125 atoms): 194 to 330 s each on 16 vCPUs (AMD EPYC).", "melt and quench of the insulator on the channel with PET-MAD, 10 runs (251 atoms): 583 to 1,662 s each on 16 vCPUs (AMD EPYC, Intel Xeon).", "r²SCAN relaxation of the stack in our DFT code, 10 runs (251 atoms): 136 to 243 s each on 16 vCPUs (AMD EPYC, Intel Xeon)."]}